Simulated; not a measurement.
{"formula": "LaGa4", "space_group": "I4/mmm", "property": "orbital make-up of the electronic states", "method": {"name": "r²SCAN, with Löwdin's projections of the states", "program": "our DFT code", "known_error": "In our tests on 61 crystals, our DFT code and VASP agreed within 0.05 eV on a centre and 1 point on a share nine times in ten, but another choice of orbitals often changes a share by 10 to 60% of itself, and typically moves a centre by 0.1 eV, or by 0.3 for an early metal's d and 0.7 for a metal's p."}, "notes": ["Our DFT code projects the states on free atoms' orbitals, made orthogonal by Löwdin's method, and our own script averages over energy, so counts and shares are approximate.", "A shell's centre is the mean energy of the middle 80% of its filled states, over all its element's atoms, and its marks are the means around their 10% and 90% points. Its count includes its share of the bonds, so a formally empty shell has one too.", "Energies are from the Fermi level, and states are counted down to −12 eV, or −17 for La 5d, Ga 4s and Ga 4p. A shell may have gaps between its marks, so its centre is a mean and needn't be a level. Weight in a distant band can pull a mark far out, and the centre too.", "Densities of states are of both spins, and are converged to about 5%, except beside narrow peaks and in dips. Those at the Fermi level are averaged over about 0.1 eV, so beside a steep edge they take in its tail.", "The rest of the states lies in shells that aren't named, such as most elements' outer s, or in no orbital, as between the atoms. Most metals' empty p shells aren't projected on, so their neighbours' counts and shares take in part of that weight.", "The d shell of La is wide enough to take in part of the neighbours' states, so its weight in the filled states and at the Fermi level can be too high.", "The f shell of La is empty in the free atom, so its count is mixed in from other states, and its weight in the filled states and at the Fermi level depends much on the projection."], "structure": {"cell": {"a": 4.518, "c": 10.027}, "sites": [["La", "2a", 0, 0, 0], ["Ga", "4d", 0, 0.5, 0.25], ["Ga", "4e", 0, 0, 0.3768]], "relaxed_in": "r²SCAN", "starting_structure": "a calculated one from the Alexandria database"}, "values": {"filled_shells": {"La 5d": {"electrons_per_atom": 2.0, "centre_eV": -3.03, "lower_mark_eV": -7.9, "upper_mark_eV": -0.7}, "La 4f": {"electrons_per_atom": 0.2, "centre_eV": -1.48, "lower_mark_eV": -4.8, "upper_mark_eV": -0.2}, "Ga 4s": {"electrons_per_atom": 1.0, "centre_eV": -7.0, "lower_mark_eV": -10.3, "upper_mark_eV": -2.4}, "Ga 4p": {"electrons_per_atom": 2.1, "centre_eV": -3.84, "lower_mark_eV": -8.7, "upper_mark_eV": -1.1}}, "states_at_the_fermi_level_per_eV_per_atom": 0.3, "mean_states_per_eV_per_atom_in_ranges_from_the_fermi_level": {"−1.5 to 0 eV": 0.28, "−0.3 to 0 eV": 0.26, "0 to 0.3 eV": 0.39, "0 to 1.5 eV": 0.8}, "shares_at_the_fermi_level_percent": {"Ga 4p": 45, "La 5d": 27, "Ga 4s": 14, "La 4f": 9, "the rest": 4}, "states_at_the_fermi_level_per_eV_per_atom_of_its_element": {"La 5d": 0.4, "La 4f": 0.14, "Ga 4s": 0.054, "Ga 4p": 0.17}}, "ground_state": {"method": "r²SCAN", "program": "our DFT code", "energy_above_hull_meV_per_atom": 1, "magnetic_order": "none"}, "notes_on_the_results": {"notes": ["Within 1.5 eV of the Fermi level the density of states, per eV and atom and averaged over about 0.1 eV, is highest (2.48) at the upper end of that range. Within 1.5 eV of the Fermi level it is lowest (0.23) at −1.10 eV."]}, "run_times": {"this_property": ["Our DFT code, r²SCAN single point with density of states (5 atoms, 9×9×9 k-mesh, 16×16×16 k-mesh for the density of states): 35 s on 4 vCPUs (AMD EPYC)."]}}